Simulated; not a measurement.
{"formula": "AgGa5Se4S4", "space_group": "P-42m", "property": "lattice thermal conductivity", "of": {"temperature_K": 600}, "method": {"name": "the phonons' Boltzmann equation with three-phonon, four-phonon and isotope scattering, and wave-like tunnelling between branches, on forces from r²SCAN", "program": "The DFT code, phono3py 4.13 and FourPhonon 1.3, with our own scripts for the force constants", "known_error": "In our test of r²SCAN near 300 K on 44 crystals that are bonded in three dimensions, it lay typically 13% above single crystals' measured values and 50% above polycrystals', and one in ten was off by a factor of 2."}, "notes": ["Se and S are ordered here on sites with like surroundings, over which a real sample may mix them at random. The conductivity is the ordered model's. Scattering by disorder is left out, so the disordered alloy's may be several times lower, above all where it mixes unlike masses.", "The conductivity is a mean over directions, for the perfect lattice as it is at 0 K, whether or not that survives to this temperature.", "The force constants were fitted to the forces in 100 randomly displaced supercells, with Born charges found by perturbation theory with r²SCAN.", "The strongest bonds set the cubic forces' share, which says little of a loosely held atom.", "The carriers' medians are weighted by the heat that each mode carries, and that of the free path needn't be the product of the other two. These medians follow whichever modes still carry the heat, so more scattering can raise them.", "The carriers' speed along a direction is only its part that way, and the figures that name no direction are of the mean.", "Branches are counted from the lowest at each wavevector.", "The phonons' mesh has 605 wavevectors, and a listed mode's share of the heat is that of all its equivalent wavevectors together. The modes nearest Γ also stand for the longer waves that the mesh misses, so their shares, and those of the lowest frequencies, depend on the mesh. The four-phonon rates are sampled at random, so the lifetime and share of a mode that is scattered mostly that way can be far off.", "Tunnelling between branches is in the conductivity, and is left out of the shares of the heat and of the medians.", "An element's sites are numbered in the order in which the structure lists them.", "Wavevectors q are in the reciprocal axes of the conventional cell.", "The remaining notes are on the crystal's structure and ground state.", "r²SCAN puts Cu's and Ag's filled d levels too high, so such a compound's gap is typically 0.6 to 1.1 eV too narrow, and can close."], "values": {"conductivity_W_per_m_K": 1.4, "conductivity_by_axis_W_per_m_K": {"a": 1.8, "b": 1.8, "c": 0.59}, "isotopically_pure_conductivity_W_per_m_K": 1.4, "conductivity_in_100_nm_grains_W_per_m_K": 1.1, "conductivity_by_axis_within_one_100_nm_grain_W_per_m_K": {"a": 1.4, "b": 1.4, "c": 0.37}, "frequency_below_which_heat_is_carried_in_100_nm_grains_cm-1": {"50%": 50, "90%": 113}, "percent_of_heat_by_the_lowest_three_branches_in_100_nm_grains": 48, "lattice_thermal_diffusivity_mm2_per_s": 0.8, "isochoric_heat_capacity_MJ_per_m3_K": 1.73, "heat_carriers": {"median_free_path_nm": 12, "median_speed_km_per_s": 1.7, "median_lifetime_ps": 6.7, "percent_of_heat_capacity_that_carries_half_the_heat": 0.82}, "heat_carriers_along_the_best_direction": {"median_speed_km_per_s": 1.4, "median_lifetime_ps": 5.5, "percent_of_heat_capacity_that_carries_half_the_heat": 0.81}, "heat_carriers_along_the_worst_direction": {"median_speed_km_per_s": 1.6, "median_lifetime_ps": 31, "percent_of_heat_capacity_that_carries_half_the_heat": 0.05}, "frequency_below_which_heat_is_carried_cm-1": {"50%": 34, "90%": 99}, "percent_of_heat_by_frequency_cm-1": {"0 to 20": 28, "20 to 40": 27, "40 to 60": 14, "60 to 80": 13, "80 to 100": 9, "100 to 120": 4, "120 to 140": 1, "over 140": 4}, "percent_of_heat_by_branch": {"1": 26, "2": 21, "3": 15, "4": 6, "5": 4, "6": 3, "7 to 42": 26}, "modes_that_carry_the_most_heat": [{"branch": 1, "at": "q = (1/11, 0, 0)", "equivalent_wavevectors": 4, "frequency_cm-1": 11, "speed_km_per_s": 2.0, "lifetime_ps": 130, "percent_of_heat": 7.0}, {"branch": 2, "at": "q = (1/11, 0, 0)", "equivalent_wavevectors": 4, "frequency_cm-1": 17, "speed_km_per_s": 2.8, "lifetime_ps": 44, "percent_of_heat": 4.3}, {"branch": 3, "at": "q = (1/11, 0, 0)", "equivalent_wavevectors": 4, "frequency_cm-1": 21, "speed_km_per_s": 3.6, "lifetime_ps": 25, "percent_of_heat": 4.2}, {"branch": 1, "at": "q = (1/11, 0, 1/5)", "equivalent_wavevectors": 8, "frequency_cm-1": 15, "speed_km_per_s": 1.7, "lifetime_ps": 56, "percent_of_heat": 3.7}, {"branch": 3, "at": "q = (1/11, 0, 1/5)", "equivalent_wavevectors": 8, "frequency_cm-1": 28, "speed_km_per_s": 2.9, "lifetime_ps": 13, "percent_of_heat": 2.5}, {"branch": 1, "at": "q = (1/11, 1/11, 0)", "equivalent_wavevectors": 4, "frequency_cm-1": 13, "speed_km_per_s": 1.6, "lifetime_ps": 91, "percent_of_heat": 2.5}, {"branch": 2, "at": "q = (1/11, 1/11, 0)", "equivalent_wavevectors": 4, "frequency_cm-1": 19, "speed_km_per_s": 2.5, "lifetime_ps": 35, "percent_of_heat": 2.4}, {"branch": 3, "at": "q = (0, 0, 1/5)", "equivalent_wavevectors": 2, "frequency_cm-1": 20, "speed_km_per_s": 3.2, "lifetime_ps": 31, "percent_of_heat": 2.2}], "heat_capacity_weighted_anharmonic_linewidth_percent_of_frequency": 3.7, "cubic_forces_at_classical_thermal_displacements_percent_of_harmonic": 25, "four_phonon_percent_of_heat_carrying_phonons_scattering": 26, "tunnelling_percent_of_conductivity": 15}, "structure": {"cell": {"a": 5.365, "c": 11.431}, "sites": [["Ag", "1a", 0, 0, 0], ["Ga", "1b", 0.5, 0.5, 0.5], ["Ga", "4m", 0, 0.5, 0.2694], ["Se", "4n", 0.2672, 0.2672, 0.146], ["S", "4n", 0.243, 0.243, 0.606]], "relaxed_in": "r²SCAN", "starting_structure": "a calculated one, made by putting other elements into a structure from the Materials Project or the Crystallography Open Database and relaxing it with the learned potential PET-OMat"}, "ground_state": {"method": "r²SCAN", "program": "dft", "energy_above_hull_meV_per_atom": 13, "magnetic_order": "none"}, "notes_on_the_results": {"notes": ["The conductivity would be 34% higher without four-phonon scattering, and unchanged in the relaxation-time approximation.", "Our own correction for the longest sound waves, which phono3py's mesh samples poorly, gives 12% of the conductivity.", "The grains' walls are taken to scatter every phonon. The conductivity in grains includes 0.21 W/(m K) of tunnelling, which was calculated again with the walls' scattering added to the modes' widths. The values by axis within one grain include tunnelling.", "Tunnelling isn't calculated again for the mean values without four-phonon scattering and with one isotope of each element, but is held at 0.21 W/(m K).", "By the fitted force constants, the lowest optical mode at Γ is 41 cm⁻¹, moving the atoms mostly perpendicular to c, with 47% of its kinetic energy on Ag, 34% on Se and 17% on Ga (14% on Ga2); and the lowest mode of the waves that double the cell, at Z, is 20 cm⁻¹, moving the atoms mostly perpendicular to c, with 40% of its kinetic energy on Ga (31% on Ga2), 32% on Se, 14% on Ag and 14% on S. Under 40 cm⁻¹ the fit can be off by tens of cm⁻¹, and can hide a weak instability. A mode can be low because its atoms are heavy, so these shares needn't show which atom is held most loosely.", "A separate calculation of its harmonic spectrum, by frozen waves, found no imaginary mode at its own wavevectors."]}, "run_times": {"this_property": ["Drawing of randomly displaced supercells: 2 s on 4 vCPUs (AMD EPYC).", "r²SCAN single point, 102 runs: from 10 s (70 atoms, 3 k-points) to 41 s (70 atoms, 10 k-points) on 16 vCPUs (AMD EPYC), summing to 32 min.", "r²SCAN single point, 2 runs (42 atoms, 6 k-points): 21 to 23 s each on 4 vCPUs (AMD EPYC).", "r²SCAN DFPT permittivity and Born charges with their ground state (14 atoms, 64 k-points, further k-points of its own for the field's response): 53 s on 16 vCPUs (AMD EPYC).", "phono3py and FourPhonon, phonon Boltzmann transport with three-phonon scattering and randomly sampled four-phonon processes, after a fit of force constants to given forces (14 atoms, 605 three-phonon q-points): 3.2 min on 16 vCPUs (AMD EPYC).", "Together these used 9.7 vCPU-hours."]}}